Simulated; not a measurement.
{"formula": "ZrTi2Co", "space_group": "Cmcm", "property": "magnetic ground state among collinear orders", "method": {"name": "r²SCAN", "program": "dft", "known_error": "On metals of V to Ni other than oxides and halides in our tests, it told rightly whether a magnet has a net moment or is an antiferromagnet in 82 of 96, made strong magnets' net moments 14% too large on average, and gave moments to 13 of 22 that have no magnetic order. Its competing phases and elements may have used any of our builds. Put on one zero, their energies agreed within 0.13 meV per atom in nine of ten, but about one magnetic run in fifty ended in another state."}, "notes": ["r²SCAN puts the magnetic metals Cr, Fe and Co too low in energy beside many of their compounds, so one that has been made can seem unstable, most of all where that element is among its competing phases."], "values": {"magnetic_order": "none", "kind_of_order_is_decided_in_this_method": true, "net_moment_μB_per_formula_unit": 0.0}, "structure": {"cell": {"a": 4.204, "b": 10.092, "c": 6.32}, "sites": [["Zr", "4c", 0, 0.0548, 0.25], ["Ti", "8f", 0, 0.3528, 0.039], ["Co", "4c", 0, 0.7942, 0.25]], "relaxed_in": "r²SCAN", "starting_structure": "a calculated one from the Open Quantum Materials Database"}, "ground_state": {"method": "r²SCAN", "program": "dft", "energy_above_hull_meV_per_atom": 45}, "notes_on_the_results": {"notes": ["No lower state came from starting with parallel or opposed spins."]}}